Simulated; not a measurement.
{"formula": "Ga7AlAs8", "space_group": "F-43m", "property": "a dopant's or impurity's charge states, levels and formation energy", "of": {"defect": "interstitial Ru"}, "series": ["Guests between the atoms in Ga7AlAs8 (F-43m)", "Ru between the atoms in different crystals"], "results": {"r²SCAN": {"method": {"name": "r²SCAN supercell at one k-point, searched from several starting structures in PBEsol, corrected for its size, and set against HSE06's band edges, with the energies of the states that are stable or nearly so from a larger supercell of 128 atoms at four k-points", "program": "VASP 6.6.1 for the supercells and the alignment of the band edges, and our DFT code for the host's permittivities, gap in HSE06 and competing phases, with our own scripts for the search, the relaxations and the size correction", "known_error": "As it's run here, against 10 measured levels of interstitials (all in Si or Ge), this method was 0.08 eV off on average, or 7% of the gap (18% at worst), where guessing mid-gap is 27% off. Any that it didn't find in the gap (2) count as at its edge. That passed our mark. As it's run here, against 33 measured levels of 4d and 5d metals on a site (21 in Si or Ge), this method was 0.18 eV off on average, or 14% of the gap (35% at worst), and mostly too high, where guessing mid-gap is 26% off. Any that it didn't find in the gap (5) count as at its edge. That passed our mark. The tests of the method as it's run here weren't blind: the calculation, and our rules for which values count, were refined after results on those cases had been seen, though nothing was fitted to them. Formation energies were checked only for 8 interstitial 3d metals in Si, and were 0.43 eV (16%) from measured ones on average, and mostly too low.", "formation_energies": "They are VASP's, all lowered by 0.07 eV, which is our DFT code's difference from it on single points at a charge of 0, each with its own elements. That is because VASP's PAW files here are lighter."}, "values": {"host_band_gap_in_HSE06_eV": 1.48, "stable_charges": [2, 1, 0], "transition_levels": [{"charges": "+2/+1", "above_valence_band_eV": 0.28, "below_conduction_band_eV": 1.21}, {"charges": "+1/0", "above_valence_band_eV": 0.62, "below_conduction_band_eV": 0.87}], "formation_energy_with_fermi_level_at_valence_band_top_eV": {"+2": 2.43, "+1": 2.71, "0": 3.32, "-1": 5.22, "-2": 6.72}, "formation_energy_with_fermi_level_in_mid_gap_eV": 3.32, "growth_for_these_energies": {"favours_the_defect": "most", "chemical_potentials_from_elements_at_0_K_eV": {"Ru": -0.6}, "in_equilibrium_with": ["solid RuAs₂ from the Materials Project", "solid AlAs from the Materials Project", "solid Ru₂Al₃ from the Materials Project"]}, "unpaired_electrons": {"+2": 0, "+1": 1, "0": 2}, "capture_of_a_carrier": {"check_of_the_relaxation_energy": {"method": "r²SCAN in VASP, on its own structures, corrected for each cell's size", "in_the_first_supercell_at_one_k_point_eV": 0.13, "in_128_atoms_with_four_k_points_eV": 0.14}, "charge_before": 1, "captures": "electron", "zero_phonon_line_eV": 0.87, "relaxation_energy_eV": 0.13, "mean_phonon_energy_meV": 24, "huang_rhys_factor": 5.3, "classical_barrier_to_nonradiative_capture_eV": 1.05, "emission_peak_if_radiative_eV": 0.74, "emission_width_at_300_K_eV": 0.2}}, "bader_charges": {"method": "Bader's partition of r²SCAN's density in our DFT code, on VASP's structures and spins, in units of e. They are usually much smaller than formal charges.", "by_the_cell's_charge": {"+2": {"guest": -0.04, "nearest_neighbours": [{"element": "Ga", "count": 3, "mean_charge": 0.78, "in_the_perfect_crystal": 0.77}, {"element": "Al", "count": 1, "mean_charge": 2.15, "in_the_perfect_crystal": 2.1}, {"element": "As", "count": 6, "mean_charge": -0.87, "in_the_perfect_crystal": -0.94}]}, "+1": {"guest": -0.12, "nearest_neighbours": [{"element": "Ga", "count": 3, "mean_charge": 0.76, "in_the_perfect_crystal": 0.77}, {"element": "Al", "count": 1, "mean_charge": 2.15, "in_the_perfect_crystal": 2.1}, {"element": "As", "count": 6, "mean_charge": -0.89, "in_the_perfect_crystal": -0.94}]}, "0": {"guest": -0.22, "nearest_neighbours": [{"element": "Ga", "count": 3, "mean_charge": 0.75, "in_the_perfect_crystal": 0.77}, {"element": "Al", "count": 1, "mean_charge": 2.13, "in_the_perfect_crystal": 2.1}, {"element": "As", "count": 6, "mean_charge": -0.91, "in_the_perfect_crystal": -0.94}]}}}, "second_code": {"method": "Our DFT code repeated the stable states in r²SCAN as single points on VASP's structures and spins, with its own PAW files and its own energies of the elements. It then searched each for a lower electronic state, with the spin free and the atoms held. The structures, the band edges, any change in a larger supercell and any hydrogen-like estimate are taken from the first calculation, so those aren't checked.", "levels_above_valence_band": {"(+2/+1)": {"VASP_eV": 0.28, "dft_eV": 0.25, "difference_as_percent_of_the_gap": -1.8}, "(+1/0)": {"VASP_eV": 0.62, "dft_eV": 0.6, "difference_as_percent_of_the_gap": -1.1}}, "formation_energy_from_the_elements_in_mid_gap": {"VASP_eV": 2.79, "dft_eV": 2.72, "difference_as_percent": -2.5}, "search_by_charge": {"+2": "It found no state more than 0.05 eV lower.", "+1": "It found no state more than 0.05 eV lower.", "0": "It found no state more than 0.05 eV lower."}}, "g0w0": {"method": "Our DFT code ran G₀W₀ from r²SCAN, without spin–orbit coupling, on the host's own cell, with a k-mesh of 2×2×2, and on the defect's closed shells, with the supercell's 64 sites and one k-point. A closed shell's quasiparticle gives the level with the atoms held, and our own code corrects that for the cell's size, taking its charge as a point. VASP's energy of the relaxation that follows is added where an electron leaves, and subtracted where one arrives. A level that takes several electrons at once is the mean of its steps. These levels weren't converged in the cell's size or checked against measurements, and a d or f level can depend strongly on the functional from which G₀W₀ starts.", "host's_gap_eV": 1.55, "levels": {"(+2/+1)": {"r²SCAN's_level_as_percent_of_HSE06's_gap": 19, "G₀W₀'s_level_above_its_valence_band_eV": 0.42, "as_percent_of_its_gap": 27, "steps": [{"from_charge": 2, "to_charge": 1, "G₀W₀'s_level_with_the_atoms_held_eV": 0.62, "r²SCAN's_relaxation_energy_eV": 0.14, "change_in_a_larger_supercell_eV": -0.07}]}}}}, "HSE06": {"method": {"name": "HSE06 supercell at one k-point, with the atoms relaxed from where r²SCAN left them after a search in PBEsol, and corrected for its size, with r²SCAN's changes of energy in a larger supercell of 128 atoms at four k-points", "program": "Our DFT code, after the semilocal runs in VASP 6.6.1, with our own scripts for the search, the relaxations and the size correction", "known_error": "As it's run here, against 9 measured levels of interstitials (all in Si or Ge), this method was 0.13 eV off on average, or 12% of the gap (28% at worst), where guessing mid-gap is 26% off. Any that it didn't find in the gap (2) count as at its edge. That missed our pass mark, since it lacked over a fifth of the levels. It gave no value for 1 more. As it's run here, against 33 measured levels of 4d and 5d metals on a site (21 in Si or Ge), this method was 0.12 eV off on average, or 10% of the gap (32% at worst), and mostly too high, where guessing mid-gap is 26% off. Any that it didn't find in the gap (6) count as at its edge. That passed our mark. The tests of the method as it's run here weren't blind: the calculation, and our rules for which values count, were refined after results on those cases had been seen, though nothing was fitted to them."}, "values": {"host_band_gap_eV": 1.48, "stable_charges": [2, 1, 0], "transition_levels": [{"charges": "+2/+1", "above_valence_band_eV": 0.22, "below_conduction_band_eV": 1.27}, {"charges": "+1/0", "above_valence_band_eV": 0.65, "below_conduction_band_eV": 0.83}], "capture_of_a_carrier": {"check_of_the_relaxation_energy": {"method": "r²SCAN in VASP, on its own structures, corrected for each cell's size", "in_the_first_supercell_at_one_k_point_eV": 0.13, "in_128_atoms_with_four_k_points_eV": 0.14}, "charge_before": 1, "captures": "electron", "zero_phonon_line_eV": 0.83, "relaxation_energy_eV": 0.15, "mean_phonon_energy_meV": 24, "huang_rhys_factor": 6.2, "classical_barrier_to_nonradiative_capture_eV": 0.8, "emission_peak_if_radiative_eV": 0.69, "emission_width_at_300_K_eV": 0.21}}}, "DD-RSH-CAM": {"method": {"name": "DD-RSH-CAM supercell at one k-point, with the atoms relaxed from where r²SCAN left them after a search in PBEsol, and corrected for its size, with r²SCAN's changes of energy in a larger supercell of 128 atoms at four k-points", "program": "Our DFT code, after the semilocal runs in VASP 6.6.1, with our own scripts for the search, the relaxations and the size correction", "known_error": "As it's run here, against 9 measured levels of interstitials (all in Si or Ge), this method was 0.23 eV off on average, or 20% of the gap (54% at worst), and mostly too high, where guessing mid-gap is 26% off. Any that it didn't find in the gap (2) count as at its edge. That missed our pass mark, since it lacked over a fifth of the levels. It gave no value for 1 more. As it's run here, against 31 measured levels of 4d and 5d metals on a site (21 in Si or Ge), this method was 0.17 eV off on average, or 13% of the gap (32% at worst), and mostly too high, where guessing mid-gap is 25% off. Any that it didn't find in the gap (6) count as at its edge. That passed our mark. It gave no value for 2 more. The tests of the method as it's run here weren't blind: the calculation, and our rules for which values count, were refined after results on those cases had been seen, though nothing was fitted to them."}, "values": {"host_band_gap_eV": 1.71, "stable_charges": [2, 1, 0], "transition_levels": [{"charges": "+2/+1", "above_valence_band_eV": 0.18, "below_conduction_band_eV": 1.53}, {"charges": "+1/0", "above_valence_band_eV": 0.58, "below_conduction_band_eV": 1.13}], "capture_of_a_carrier": {"check_of_the_relaxation_energy": {"method": "r²SCAN in VASP, on its own structures, corrected for each cell's size", "in_the_first_supercell_at_one_k_point_eV": 0.13, "in_128_atoms_with_four_k_points_eV": 0.14}, "charge_before": 1, "captures": "electron", "zero_phonon_line_eV": 1.13, "relaxation_energy_eV": 0.16, "mean_phonon_energy_meV": 24, "huang_rhys_factor": 6.8, "classical_barrier_to_nonradiative_capture_eV": 1.45, "emission_peak_if_radiative_eV": 0.97, "emission_width_at_300_K_eV": 0.22}}}}, "agreement": "The functionals r²SCAN, HSE06 and DD-RSH-CAM agree that this defect can turn positive (a donor level), and that it is stable at a charge of +2, +1 and 0. A level counts here however deep it is, and needn't dope the crystal. Of the levels that can be compared, (+1/0) differs most: r²SCAN, HSE06 and DD-RSH-CAM put it 42%, 44% and 34% of the way up their gaps, and differ by 10% of the gap. These results aren't independent: the hybrids start from r²SCAN's structures and spins, or from each other's, and try no other charge, and r²SCAN takes HSE06's band edges.", "formation_energy_from_the_elements_in_mid_gap": {"about": "The guest comes from its element at 0 K, and any atom that it replaces returns to its own, so no compound limits their chemical potentials. The Fermi level is in the middle of HSE06's gap, and each method has its own lowest charge there. The elements have r²SCAN's structures and magnetic orders in each method, but for weak moments and moves worth under 0.05 eV, and any change that r²SCAN found in a larger supercell is added in each. Unless it's noted otherwise, the r²SCAN and rev-vdW-DF2 values are VASP's, shifted by our DFT code's difference from it on single points in r²SCAN. The HSE06 value comes from the same code and supercells as its levels, with no dispersion forces. The rev-vdW-DF2 value comes from single points in VASP on r²SCAN's structures and spins, at each charge within 0.5 eV of the lowest in r²SCAN. HSE06's and rev-vdW-DF2's formation energies haven't been checked against measurements. The charge in mid-gap is 0 in r²SCAN, 0 in HSE06, +1 in rev-vdW-DF2. HSE06's value rests on elemental Ru, and a hybrid is poorly suited to a metal with partly filled d bands.", "r²SCAN": {"program": "VASP, shifted towards our DFT code", "charge": 0, "energy_eV": 2.72}, "HSE06": {"program": "our DFT code", "charge": 0, "energy_eV": 2.29, "by_charge_with_fermi_level_at_valence_band_top_eV": {"+2": 1.43, "+1": 1.65, "0": 2.29}}, "rev-vdW-DF2": {"program": "VASP, shifted towards our DFT code", "charge": 1, "energy_eV": 2.94}, "agreement": {"on_the_sign": "they agree", "spread_eV": 0.65, "spread_as_percent_of_the_mean_size": 25}}, "explaining_quantities": {"about": "These are for the first supercell, and the charges that came out stable, except those whose energy is only an estimate. Each functional relaxes from the last one's structure, and stops once it's predicted to gain under 8 meV more (16 in r²SCAN, after its first step), so distances may be a few hundredths of an Å off its own minimum, or still the last one's. One k-point can split bonds that should be equal, by as much as 6% for a soft centre in a narrow gap, and so a splitting of that size doesn't show a real distortion. A guest's move off its site may be false too. Orbitals are Kohn–Sham ones at the supercell's one k-point, which misses the band edges, and count from that functional's own valence-band top with no correction for the cell's charge, so they aren't transition levels. The nearest atoms needn't all be bonded.", "host_band_edges_on_r²SCAN's_structure_with_the_mean_potentials_aligned": {"r²SCAN": {"valence_band_top_eV": 0.0, "conduction_band_bottom_eV": 1.06}, "HSE06": {"valence_band_top_eV": -0.17, "conduction_band_bottom_eV": 1.31}}, "host_static_permittivity_in_r²SCAN_principal_values": [13.1, 13.1, 13.1], "r²SCAN": {"moments_and_shares": "within VASP's atomic spheres", "by_charge": {"+2": {"nearest_atoms_Å": {"Ga": [2.56, 2.63, 2.63], "Al": [2.59], "As": [2.76, 2.78, 2.79, 2.81, 2.81, 2.84]}, "largest_move_of_a_host_atom_Å": 0.16, "the_cell's_moment_μB": 0, "highest_filled_orbital": {"eV": -0.24, "percent_on_the_guest": 8}, "lowest_empty_orbital": {"eV": 0.65, "percent_on_the_guest": 57}}, "+1": {"nearest_atoms_Å": {"Ga": [2.55, 2.57, 2.58], "Al": [2.56], "As": [2.75, 2.79, 2.83, 2.84, 2.88, 2.9]}, "largest_move_of_a_host_atom_Å": 0.13, "the_cell's_moment_μB": 1, "moment_on_the_guest_μB": 0.79, "highest_filled_orbital": {"eV": 0.34, "percent_on_the_guest": 53}, "lowest_empty_orbital": {"eV": 0.66, "percent_on_the_guest": 56}}, "0": {"nearest_atoms_Å": {"Ga": [2.53, 2.54, 2.54], "Al": [2.53], "As": [2.85, 2.86, 2.86, 2.86, 2.86, 2.87]}, "largest_move_of_a_host_atom_Å": 0.09, "the_cell's_moment_μB": 2, "moment_on_the_guest_μB": 1.49, "highest_filled_orbital": {"eV": 0.47, "percent_on_the_guest": 54}, "lowest_empty_orbital": {"eV": 1.55, "percent_on_the_guest": 2}}}}, "HSE06": {"moments_and_shares": "Hirshfeld's and Voronoi's, in our DFT code", "by_charge": {"+2": {"nearest_atoms_Å": {"Ga": [2.58, 2.64, 2.65], "Al": [2.59], "As": [2.75, 2.77, 2.77, 2.79, 2.79, 2.82]}, "largest_move_of_a_host_atom_Å": 0.18, "the_cell's_moment_μB": 0, "highest_filled_orbital": {"eV": -0.28, "percent_on_the_guest": 2}, "lowest_empty_orbital": {"eV": 1.14, "percent_on_the_guest": 42}}, "+1": {"nearest_atoms_Å": {"Al": [2.56], "Ga": [2.56, 2.59, 2.59], "As": [2.74, 2.77, 2.81, 2.82, 2.88, 2.9]}, "largest_move_of_a_host_atom_Å": 0.14, "the_cell's_moment_μB": 1, "moment_on_the_guest_μB": 0.75, "highest_filled_orbital": {"eV": 0.15, "percent_on_the_guest": 31}, "lowest_empty_orbital": {"eV": 1.23, "percent_on_the_guest": 42}}, "0": {"no_atom_moved_in_this_functional": true, "nearest_atoms_Å": {"Ga": [2.53, 2.54, 2.54], "Al": [2.53], "As": [2.85, 2.86, 2.86, 2.86, 2.86, 2.87]}, "largest_move_of_a_host_atom_Å": 0.09, "the_cell's_moment_μB": 2, "moment_on_the_guest_μB": 1.47, "highest_filled_orbital": {"eV": 0.32, "percent_on_the_guest": 34}, "lowest_empty_orbital": {"eV": 1.96, "percent_on_the_guest": 1}}}}, "DD-RSH-CAM": {"moments_and_shares": "Hirshfeld's and Voronoi's, in our DFT code", "by_charge": {"+2": {"nearest_atoms_Å": {"Ga": [2.59, 2.65, 2.66], "Al": [2.6], "As": [2.74, 2.76, 2.77, 2.78, 2.78, 2.81]}, "largest_move_of_a_host_atom_Å": 0.18, "the_cell's_moment_μB": 0, "highest_filled_orbital": {"eV": -0.29, "percent_on_the_guest": 2}, "lowest_empty_orbital": {"eV": 1.31, "percent_on_the_guest": 41}}, "+1": {"nearest_atoms_Å": {"Al": [2.56], "Ga": [2.57, 2.59, 2.6], "As": [2.73, 2.76, 2.8, 2.82, 2.88, 2.9]}, "largest_move_of_a_host_atom_Å": 0.15, "the_cell's_moment_μB": 1, "moment_on_the_guest_μB": 0.82, "highest_filled_orbital": {"eV": 0.0, "percent_on_the_guest": 24}, "lowest_empty_orbital": {"eV": 1.35, "percent_on_the_guest": 41}}, "0": {"nearest_atoms_Å": {"Al": [2.52], "Ga": [2.54, 2.55, 2.55], "As": [2.84, 2.84, 2.85, 2.86, 2.86, 2.86]}, "largest_move_of_a_host_atom_Å": 0.09, "the_cell's_moment_μB": 2, "moment_on_the_guest_μB": 1.56, "highest_filled_orbital": {"eV": 0.13, "percent_on_the_guest": 27}, "lowest_empty_orbital": {"eV": 2.08, "percent_on_the_guest": 1}}}}}, "structure": {"host": {"relaxed_in": "r²SCAN", "relaxed_by": "our DFT code", "cell": {"a": 11.34}, "sites": [["Ga", "4a", 0, 0, 0], ["Ga", "24g", 0.0002, 0.25, 0.25], ["Al", "4b", 0.5, 0.5, 0.5], ["As", "16e", 0.3751, 0.3751, 0.3751], ["As", "16e", 0.875, 0.875, 0.875]], "starting_structure": "an ordered model of a disordered alloy, made by putting other elements into a structure from the Materials Project or the Crystallography Open Database and relaxing it with the learned potential PET-OMat"}, "defect_in_r²SCAN": {"supercell_vectors_Å": [[0.0, 11.34, 0.0], [-11.34, 0.0, 0.0], [0.0, 0.0, 11.34]], "the_16_nearest_atoms_from_the_guest_by_charge_Å": {"+2": [["Ga", 1.48, 1.48, -1.48], ["Al", -1.52, 1.45, 1.52], ["Ga", 1.49, -1.54, 1.52], ["Ga", -1.52, -1.54, -1.5], ["As", -0.05, 2.76, 0.05], ["As", -0.03, -0.05, -2.78], ["As", 2.79, -0.05, 0.03], ["As", -2.81, -0.03, 0.01], ["As", -0.02, -0.03, 2.81], ["As", -0.02, -2.84, 0.01], ["Ga", -1.45, 4.21, -1.42], ["Ga", 1.43, 4.21, 1.46], ["Ga", -1.45, 1.4, -4.23], ["Ga", 4.23, 1.4, 1.46], ["Ga", 1.43, -1.47, -4.23], ["Ga", 4.24, -1.47, -1.42]], "+1": [["Ga", 1.51, 1.43, -1.48], ["Al", -1.52, 1.42, 1.49], ["Ga", 1.53, -1.45, 1.48], ["Ga", -1.52, -1.46, -1.49], ["As", -0.03, 2.75, 0.04], ["As", 0.0, -2.79, -0.01], ["As", -0.01, 0.0, 2.82], ["As", 0.0, -0.02, -2.84], ["As", -2.88, -0.01, 0.02], ["As", 2.9, -0.01, -0.01], ["Ga", -1.42, 4.2, -1.43], ["Ga", 1.43, 4.2, 1.43], ["Ga", -1.42, -4.23, 1.43], ["Ga", 1.43, 1.42, 4.24], ["Ga", 1.43, -4.24, -1.44], ["Ga", -1.43, 1.42, -4.25]], "0": [["Ga", 1.45, 1.48, -1.46], ["Al", -1.47, 1.45, 1.46], ["Ga", 1.47, -1.46, 1.46], ["Ga", -1.47, -1.46, -1.48], ["As", -0.02, 0.02, 2.85], ["As", -0.03, 2.86, 0.02], ["As", -2.86, 0.02, 0.01], ["As", 2.86, 0.01, 0.0], ["As", -0.01, -2.86, 0.0], ["As", 0.0, 0.01, -2.87], ["Ga", 1.42, -4.25, -1.43], ["Ga", -1.43, -4.25, 1.43], ["Ga", 1.41, 1.43, 4.25], ["Ga", 4.25, 1.43, 1.43], ["Ga", 4.25, -1.42, -1.42], ["Ga", -1.43, -1.42, 4.25]]}}}, "notes": {"on all the methods": ["Charges from +4 to −2 were calculated, in a supercell of 64 atoms whose images lie 11.3 Å apart. There, at one mean-value k-point, away from Γ, VASP relaxed 197 defect structures with PBEsol, and then, with r²SCAN, the best at each charge that the defect held. A relaxation stops, often at its first step in the second functional, once it is predicted to gain under 4 meV more in the first or 8 meV in the second (16 after its first step), and that gain is counted. One that runs out of steps may have up to 50 meV left. The size correction (after Kumagai and Oba) uses a static permittivity of 13.1. Of the structures in PBEsol, 120 began from random places, at charges of +2, +1, 0, −1 and −2. An earlier best structure at each such charge was also relaxed further in PBEsol, towards a tolerance of 0.2 meV. Where PBEsol left other forms near the best there, the lowest few were relaxed in r²SCAN too. Last, six in PBEsol began from the best structure of a nearby charge. That stage, with its finds carried to nearby charges, lowered the first supercell's own state by 0.05 eV at −1.", "Only its likeliest places and some random ones were calculated, so a lower one may have been missed.", "A guest that takes a host atom's site, and leaves that atom between the others, can count as this defect too, but the search often misses such forms. The values aren't compared with those of the two as separate defects, which may cost less.", "Only the nearest neighbours are listed, so longer bonds may be left out.", "Every value leaves out spin–orbit coupling, which in r²SCAN narrows the host's gap by 0.10 eV (10%).", "The host was relaxed with its symmetry kept. On a coarser k-mesh that both codes took, VASP's gap with the supercell's PAW files differs from our DFT code's in HSE06 by −0.015 eV (−1.0%), and in DD-RSH-CAM by −0.066 eV (−3.8%). The conduction-band bottom is set by our DFT code's gap, so depths below it from VASP's cells would change by as much against VASP's own.", "DD-RSH-CAM's share of exact exchange comes from the electronic permittivity in r²SCAN, and wasn't made self-consistent. Fitted to the screening in the random-phase approximation on r²SCAN's bands, its inverse range is 1.20 Å⁻¹.", "The search can still miss a lower structure. In 91 settled defects of a random sample, twelve further random starting structures at each charge that they held lowered the least energy at some Fermi level by over 0.1 eV in 11, in r²SCAN's first supercell. The median of those falls was 0.4 eV (17% of the gap), and the largest 1.9 eV. Counting unstable charges too, 27 of 424 states fell by over 0.1 eV. This record's search had one more round than was tested there, and how often that still misses a structure wasn't measured.", "At a charge of −1, the search's last stage replaced its earlier state, for a gain of under 0.5 eV. That earlier state could still be the lower in a larger supercell or a hybrid.", "To scale any error here, 0.1 eV is 6.7% of this crystal's gap in HSE06. The tests and other runs of ours that the methods' notes cite mostly used earlier builds of the programs."], "on r²SCAN": ["Aligned by the mean electrostatic potential, HSE06's valence-band top lies 0.17 eV below r²SCAN's, and its conduction-band bottom 0.25 eV above r²SCAN's, whose gap is 1.06 eV with the supercell's settings. Unless it is said below, a deep level stays put while those edges move, so its depth changes by that edge's shift.", "With r²SCAN, VASP also relaxed the states that are stable or nearly so in a larger supercell, of 128 atoms whose images lie 16.0 Å apart, and corrected them likewise. That changed their energies by +0.08 eV at +2, +0.01 eV at +1, +0.01 eV at 0 and +0.21 eV at −2. In that cell they and the perfect crystal were last relaxed with four k-points in place of one, which by itself changed their energies by up to 0.03 eV. The results include those changes, while the structures and the relaxation that follows a capture are the first cell's. Any other charge takes the change of the nearest one that was repeated. Counting from the valence-band top, the first cell alone gave (+2/+1) at 0.34 eV; (+1/0) at 0.61 eV.", "No negative state was found to be stable in the gap (though the crossing (0/−1) lies only 0.42 eV inside the conduction band).", "At a charge of +2, it has 3 Ga at 2.56 to 2.63 Å, 1 Al at 2.59 Å and 6 As at 2.76 to 2.84 Å. At a charge of +1, with one unpaired electron and 80% of the atoms' spin on one Ru, it has 3 Ga at 2.55 to 2.58 Å, 1 Al at 2.56 Å and 6 As at 2.75 to 2.90 Å. At a charge of 0, with two unpaired electrons and 82% of the atoms' spin on one Ru, it has 3 Ga at 2.54 Å, 1 Al at 2.53 Å and 6 As at 2.86 Å.", "At a charge of −2 it or the atoms near it can rearrange, but the best such structure that was found misses being stable by 0.43 eV where it comes nearest: it has 3 Ga at 2.38 to 2.49 Å, 3 As at 2.43 to 2.63 Å and 1 Al at 2.66 Å, and one Ga atom has moved 1.3 Å towards it.", "These energies put the crystal 2 meV per atom above its competing phases of other formulas, which is within the functional's error, so it is taken as level with them, which narrows the chemical potentials' range or fixes them. From its element at 0 K, whatever else that would form, it costs 0.60 eV less.", "At a charge of +1 the defect can capture an electron from the conduction-band bottom, which frees 0.87 eV. The atoms then move, by 2.0 amu^½ Å in mass-weighted distance, and give 0.13 eV to phonons, so the emission peaks at 0.74 eV. Of that relaxation, 0.02 eV is the correction for the cell's size, mostly for the ions' polarisation beyond it. The motion and its forces are only those within the cell. By the forces that set off that motion, the phonons' mean energy is 24 meV, and so the Huang–Rhys factor is 5.3. That makes the band 0.13 eV wide at half its height in the cold, and 0.20 eV at 300 K. The two states' parabolas cross 1.0 eV up, which is the classical barrier to capture without light. Any error in HSE06's gap passes into these energies. Stiff modes rule the phonons' mean energy, so the Huang–Rhys factor is a lower bound. This isn't the light of a transition within Ru's own d or f shells, which wasn't calculated. In our tests of an earlier version of this method in GaN, emission peaks were 0.15 to 0.9 eV too low, or 4 to 26% of its gap.", "Where Ru has a partly filled d or f shell, its levels are less sure, since r²SCAN misplaces such a shell. That near the valence-band top, and at so high a charge, (+2/+1) may not lie in the gap at all, given the error of the correction for the cell's size.", "These numbers aren't settled, and are only for information. With the Fermi level at the valence-band top, the formation energy came out at 4.33 eV at a charge of +4 and 3.63 eV at +3.", "The chemical potentials rest on energies at 0 K in r²SCAN, by our DFT code, of the elements, the host and any competing phases, each relaxed within its symmetry and searched for lower magnetic states in small cells. Those phases were picked from lists of known and predicted crystals by earlier calculations and learned potentials' estimates, so one may have been missed. Unmeasured cells that seem to be only the host with a little of the guest weren't counted."], "on HSE06": ["Our DFT code then relaxed the perfect cell and seven of the defect's structures in HSE06, on the same lattice. The perfect cell's atoms hardly moved. The valence-band top and the gap of 1.48 eV are HSE06's by our DFT code for the crystal's own cell, whose atoms were relaxed likewise, but on a k-mesh and with its symmetry kept. That hardly changed the gap.", "At each structure's end our DFT code searched for a lower electronic state, with the net spin free. The atoms were held in that search, so it can miss a state that is lower only once they have moved. For the states that count it found none more than 0.03 eV lower.", "With r²SCAN, VASP also relaxed the states that are stable or nearly so in a larger supercell, of 128 atoms whose images lie 16.0 Å apart, and corrected them likewise. That changed their energies by +0.08 eV at +2, +0.01 eV at +1, +0.01 eV at 0 and +0.21 eV at −2. In that cell they and the perfect crystal were last relaxed with four k-points in place of one, which by itself changed their energies by up to 0.03 eV. HSE06 wasn't run in that cell, and its energies at those charges are given the same changes. Any other charge takes the change of the nearest one that was repeated.", "As the Fermi level rises through the gap, the defect's charge goes from +2 to +1, then 0. (+2/+1) lies 0.22 eV above the valence-band top and 1.27 eV below the conduction-band bottom. (+1/0) lies 0.65 eV above the valence-band top and 0.83 eV below the conduction-band bottom. No negative state was found to be stable in the gap.", "Counting from the valence-band top, the study from r²SCAN's energies, in the same gap, has (+2/+1) at 0.28 eV; (+1/0) at 0.62 eV.", "At a charge of +2, it has 3 Ga at 2.58 to 2.65 Å, 1 Al at 2.59 Å and 6 As at 2.75 to 2.82 Å. At a charge of +1, with one unpaired electron and 71% of the atoms' spin on one Ru, it has 3 Ga at 2.56 to 2.59 Å, 1 Al at 2.56 Å and 6 As at 2.74 to 2.90 Å. At a charge of 0, with two unpaired electrons and 73% of the atoms' spin on one Ru, it has 3 Ga at 2.54 Å, 1 Al at 2.53 Å and 6 As at 2.86 Å.", "At a charge of −2 it can rearrange, but the best such structure that was found misses being stable by 0.71 eV where it comes nearest: it has 3 Ga at 2.37 to 2.49 Å, 3 As at 2.43 to 2.61 Å and 1 Al at 2.65 Å, and one Ga atom has moved 1.4 Å towards it.", "The defect's own relaxation in HSE06 gained 0.04 eV at +4, 0.05 eV at +3, 0.01 eV at +2, 0.01 eV at +1, 0.00 eV at 0, 0.01 eV at −1 and 0.01 eV at −2.", "At a charge of +1 the defect can capture an electron from the conduction-band bottom, which frees 0.83 eV. The atoms then move, by 2.4 amu^½ Å in mass-weighted distance, and give 0.15 eV to phonons, so the emission peaks at 0.69 eV. Of that relaxation, 0.02 eV is the correction for the cell's size, mostly for the ions' polarisation beyond it. The motion and its forces are only those within the cell. By the forces that set off that motion, the phonons' mean energy is 24 meV, and so the Huang–Rhys factor is 6.2. That makes the band 0.14 eV wide at half its height in the cold, and 0.21 eV at 300 K. The two states' parabolas cross 0.80 eV up, which is the classical barrier to capture without light. Any error in HSE06's gap passes into these energies. Stiff modes rule the phonons' mean energy, so the Huang–Rhys factor is a lower bound. This isn't the light of a transition within Ru's own d or f shells, which wasn't calculated. This hybrid's light, as it's calculated here, wasn't checked against measurement.", "Where Ru has a partly filled d or f shell, its levels are less sure, since its starting structures and spins come from semilocal functionals, and a hybrid too can misplace such a shell. That near the valence-band top, and at so high a charge, (+2/+1) may not lie in the gap at all, given the error of the correction for the cell's size."], "on DD-RSH-CAM": ["Our DFT code then relaxed the perfect cell and seven of the defect's structures in DD-RSH-CAM, on the same lattice. The perfect cell's atoms moved by up to 0.01 Å, which gained 0.00 eV, and the defect's structures were given the same moves beforehand. The valence-band top and the gap of 1.71 eV are DD-RSH-CAM's by our DFT code for the crystal's own cell, whose atoms were relaxed likewise, but on a k-mesh and with its symmetry kept. That hardly changed the gap. DD-RSH-CAM's share of exact exchange falls from 100% at short range to 9% at long range, which is the inverse of the crystal's electronic permittivity, and is half way between at 0.4 Å.", "At each structure's end our DFT code searched for a lower electronic state, with the net spin free. The atoms were held in that search, so it can miss a state that is lower only once they have moved. For the states that count it found none more than 0.03 eV lower.", "With r²SCAN, VASP also relaxed the states that are stable or nearly so in a larger supercell, of 128 atoms whose images lie 16.0 Å apart, and corrected them likewise. That changed their energies by +0.08 eV at +2, +0.01 eV at +1, +0.01 eV at 0 and +0.21 eV at −2. In that cell they and the perfect crystal were last relaxed with four k-points in place of one, which by itself changed their energies by up to 0.03 eV. DD-RSH-CAM wasn't run in that cell, and its energies at those charges are given the same changes. Any other charge takes the change of the nearest one that was repeated.", "As the Fermi level rises through the gap, the defect's charge goes from +2 to +1, then 0. (+2/+1) lies 0.18 eV above the valence-band top and 1.53 eV below the conduction-band bottom. (+1/0) lies 0.58 eV above the valence-band top and 1.13 eV below the conduction-band bottom. No negative state was found to be stable in the gap.", "Counting from the valence-band top, the study from r²SCAN's energies, in HSE06's gap of 1.5 eV, has (+2/+1) at 0.28 eV; (+1/0) at 0.62 eV. That puts (+2/+1) 1.21 eV and (+1/0) 0.87 eV below HSE06's conduction-band bottom.", "At a charge of +2, it has 3 Ga at 2.59 to 2.66 Å, 1 Al at 2.60 Å and 6 As at 2.74 to 2.81 Å. At a charge of +1, with one unpaired electron and 75% of the atoms' spin on one Ru, it has 1 Al at 2.56 Å, 3 Ga at 2.57 to 2.60 Å and 6 As at 2.73 to 2.90 Å. At a charge of 0, with two unpaired electrons and 78% of the atoms' spin on one Ru, it has 1 Al at 2.52 Å, 3 Ga at 2.55 Å and 6 As at 2.85 Å.", "At a charge of −2 it can rearrange, but the best such structure that was found misses being stable by 0.69 eV where it comes nearest: it has 3 Ga at 2.37 to 2.50 Å, 3 As at 2.42 to 2.60 Å and 1 Al at 2.64 Å, and one Ga atom has moved 1.4 Å towards it.", "The defect's own relaxation in DD-RSH-CAM gained 0.04 eV at +4, 0.29 eV at +3, 0.03 eV at +2, 0.02 eV at +1, 0.01 eV at 0, 0.02 eV at −1 and 0.04 eV at −2.", "At a charge of +1 the defect can capture an electron from the conduction-band bottom, which frees 1.13 eV. The atoms then move, by 2.4 amu^½ Å in mass-weighted distance, and give 0.16 eV to phonons, so the emission peaks at 0.97 eV. Of that relaxation, 0.02 eV is the correction for the cell's size, mostly for the ions' polarisation beyond it. The motion and its forces are only those within the cell. By the forces that set off that motion, the phonons' mean energy is 24 meV, and so the Huang–Rhys factor is 6.8. That makes the band 0.15 eV wide at half its height in the cold, and 0.22 eV at 300 K. The two states' parabolas cross 1.5 eV up, which is the classical barrier to capture without light. Any error in DD-RSH-CAM's gap passes into these energies. Stiff modes rule the phonons' mean energy, so the Huang–Rhys factor is a lower bound. This isn't the light of a transition within Ru's own d or f shells, which wasn't calculated. This hybrid's light, as it's calculated here, wasn't checked against measurement.", "Where Ru has a partly filled d or f shell, its levels are less sure, since its starting structures and spins come from semilocal functionals, and a hybrid too can misplace such a shell. That near the valence-band top, and at so high a charge, (+2/+1) may not lie in the gap at all, given the error of the correction for the cell's size."]}, "run_times": ["HSE06 single point, with a search for lower states, in our DFT code, 2 runs (64 to 65 atoms): 328 to 394 s each on 8 vCPUs (AMD EPYC).", "HSE06 relaxation, with a search for lower states, in our DFT code, 8 runs (64 to 65 atoms): 191 to 2,188 s each on 8 vCPUs (AMD EPYC, Intel Xeon).", "HSE06 band edges of the host in our DFT code, 2 runs (16 atoms): 33 s each on 16 vCPUs (AMD EPYC).", "HSE06 relaxation of the host's own cell in our DFT code (16 atoms): 37 s on 16 vCPUs (Intel Xeon).", "DD-RSH-CAM single point, with a search for lower states, in our DFT code, 2 runs (64 to 65 atoms): 414 to 528 s each on 8 vCPUs (AMD EPYC).", "DD-RSH-CAM relaxation, with a search for lower states, in our DFT code, 8 runs (64 to 65 atoms): 244 to 3,763 s each on 8 vCPUs (AMD EPYC, Intel Xeon).", "DD-RSH-CAM band edges of the host in our DFT code, 2 runs (16 atoms): 34 to 36 s each on 16 vCPUs (AMD EPYC).", "DD-RSH-CAM relaxation of the host's own cell in our DFT code (16 atoms): 61 s on 8 vCPUs (AMD EPYC).", "HSE06 single point of a reference in our DFT code (2 atoms): 35 s on 8 vCPUs (AMD EPYC).", "r²SCAN single point, with a search for lower states, in our DFT code, 4 runs (64 to 65 atoms): 46 to 107 s each on 8 vCPUs (AMD EPYC).", "r²SCAN single point of a reference in our DFT code (2 atoms): 6 s on 8 vCPUs (AMD EPYC).", "G₀W₀ of the host in our DFT code (16 atoms): 34 s on 16 vCPUs (Intel Xeon).", "G₀W₀ of a doped supercell in our DFT code (65 atoms): 146 s on 16 vCPUs (Intel Xeon)."]}